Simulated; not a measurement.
{"formula": "Ba2NbMoN5", "space_group": "Cmc2_1", "property": "effective masses", "method": {"name": "r²SCAN without spin–orbit coupling or phonons, as the bare bands' conductivity masses, averaged over each edge's carriers at 300 K", "program": "The DFT code and BoltzTraP2 26.3.1", "known_error": "In our tests against HSE06 with spin–orbit coupling, r²SCAN's mean masses were 8% off for the electrons of 12 semiconductors and 13% off for the holes of nine, which were mostly too light."}, "notes": ["A carrier's mass is the harmonic mean over directions.", "The distance to the next band is the least at one k-point, among the states within 0.1 eV of the edge.", "Coordinates of k are in the reciprocal axes of the conventional cell.", "The remaining notes are on the crystal's structure and ground state.", "The gap in r²SCAN is typically 20 to 30% too narrow, by our tests."], "structure": {"cell": {"a": 3.371, "b": 15.643, "c": 11.441}, "sites": [["Ba", "4a", 0, 0.1156, 0], ["Ba", "4a", 0, 0.1364, 0.3561], ["Nb", "4a", 0, 0.214, 0.6424], ["Mo", "4a", 0, 0.4422, 0.2334], ["N", "4a", 0, 0.0371, 0.6547], ["N", "4a", 0, 0.2929, 0.0401], ["N", "4a", 0, 0.328, 0.279], ["N", "4a", 0, 0.328, 0.6726], ["N", "4a", 0, 0.4979, 0.3671]], "relaxed_in": "r²SCAN", "starting_structure": "a calculated one from the Alexandria database"}, "values": {"electron_mass_mₑ": 1.2, "electron_masses_by_direction_mₑ": {"along a": 0.44, "along c": 6.4, "along b": 15}, "electron_density_of_states_mass_mₑ": 3.4, "effective_density_of_conduction_states_at_300_K_per_cm3": 1.6e+20, "conduction_bottom_at": "zone-boundary point k = (0.5, 0.5, 0)", "distance_to_the_next_conduction_band_eV": 0.0, "hole_mass_mₑ": 2.2, "hole_masses_by_direction_mₑ": {"along c": 1.5, "along a": 2.0, "along b": 5.1}, "hole_density_of_states_mass_mₑ": 3.7, "effective_density_of_valence_states_at_300_K_per_cm3": 1.8e+20, "valence_top_at": "near k = (0.3, 1, 0)", "distance_to_the_next_valence_band_eV": 0.12}, "ground_state": {"method": "r²SCAN", "program": "dft", "energy_above_hull_meV_per_atom": 40, "magnetic_order": "none"}, "run_times": {"this_property": ["r²SCAN single point with band energies, 6 runs (18 atoms, 40 k-points): from 14 s (bands at 48 k-points) to 33 s (bands at 320 k-points) on 16 vCPUs (AMD EPYC), summing to 2.6 min.", "BoltzTraP2, band interpolation and Boltzmann transport (18 atoms, 6 bands, 778 irreducible k-points): 17 s on 4 vCPUs (AMD EPYC).", "Together these used 42 vCPU-minutes."]}}